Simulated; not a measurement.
{"reaction": "Hf(OiPr)4 + H2O → Hf(OH)(OiPr)3 + iPrOH", "what": "Exchange of OiPr in tetraisopropoxohafnium with H2O, in the gas", "ligands": {"OiPr": "isopropoxo", "OH": "hydroxo"}, "about": "Each species is calculated as one uncharged molecule in vacuum, in its lowest form found, whatever its form in a real solid, liquid or vapour. Molecules are chosen to fill series, and some have never been made.", "series": ["Exchange of OiPr in M(OiPr)4 with H2O, in the gas", "Exchange of X in HfX4 with H2O, in the gas", "Exchange of OiPr in Hf(OiPr)4 with a co-reactant, in the gas"], "method": {"program": "The DFT code, in Gaussian basis sets, with all electrons and scalar relativity (X2C).", "structures": "Shapes, conformers and spins were searched with the learned potential OrbMol-v2. The lowest few of each spin were then relaxed in PBE0-D3(BJ), which also gave the harmonic vibrations. That used x2c-TZVPPall on C and H, and the energies' basis on other atoms.", "energies": "Single points on those structures, each with a search for lower electronic states, in x2c-TZVPPall (quadruple zeta from K on) with added diffuse functions, and with no counterpoise correction. Open shells are unrestricted, and so is a singlet where that lowers it. Each species has the spin that is lowest in ωB97M-V, which is the main method. ωB97M(2) is a double hybrid.", "thermal_terms": "An ideal gas at 1 bar, of rigid rotors with PBE0-D3(BJ)'s unscaled harmonic vibrations. The entropy of modes under about 100 cm⁻¹ is damped by Grimme's formula. Only one conformer counts, so entropies and free energies of floppy molecules are rough. All the methods share these terms, and the spin–orbit shift.", "charges_and_bond_orders": "Intrinsic charges and spin populations come from the DFT code's own form of intrinsic atomic orbitals, and bond orders are Wiberg–Mayer indices in similar orbitals.", "spin_orbit_coupling": "Its shift is that of self-consistent two-component PBE0, in a triple-zeta basis with spin–orbit core potentials on heavy atoms. A light degenerate radical has its first-order lowering instead, and a free F, Cl or Br atom has its hydride's shift plus that lowering (an atom's from the DFT code's built-in PBE atom)."}, "check_against_measurements": "This reaction counts as unchecked, as the check had too few cases like it. On 30 measured exchange enthalpies (nearly all the mean, per ligand, of replacing all of a centre's halides, methyls or hydrides with HF or water), ωB97M-V is off by a mean of 5 kJ/mol (11%), and passes the marks that were set beforehand.", "check_of_the_search": "Of 139 random reactions that were searched again, with 2.5 times the effort and other random starts, 0 of 263 species and 2 of 32 saddles came out over 4 kJ/mol lower. The largest fall in a barrier was 41 kJ/mol (13%). The reaction enthalpies moved by a mean of 0.1 kJ/mol (0.04%). That leaves out 1 whose repeat hadn't ended.", "products_less_reactants": {"enthalpy_at_298_K_kJ_per_mol": {"ωB97M-V": 10.3, "PBE0-D3(BJ)": 11.9, "r²SCAN-D4": 10.6, "ωB97M(2)": 14.0}, "agreement": "The 4 values agree on its sign. They span 4 kJ/mol, or 36% of ωB97M-V's.", "its_parts_kJ_per_mol": {"ωB97M-V electronic energy": 11.0, "spin–orbit shift": 0.0, "PBE0-D3(BJ) zero-point energy": 2.2, "heating to 298 K": -2.9}, "PBE0-D3(BJ)_entropy_at_298_K_J_per_mol_K": 44, "ωB97M-V_Gibbs_energy_at_1_bar_kJ_per_mol": {"298 K": -3, "500 K": -14, "700 K": -25}, "D3(BJ)_dispersion's_part_of_PBE0's_value_kJ_per_mol": 5.3}, "barrier": {"path": "One step, in the reactant's spin, in which one molecule of the co-reactant binds to the centre, and passes a hydrogen to the leaving ligand's donor atom. No other mechanism was searched, and one may be faster. Any complex of the two reactants isn't calculated here. Where a Lewis acid meets a base such as NH3 or H2O, the barrier from their complex can be higher by 100 kJ/mol or more.", "search": "It's the lowest found in 48 tries with the learned potential OrbMol-v2, refined in PBE0-D3(BJ). Only the potential's own saddle, which lies close by, was followed downhill to both sides.", "check_against_measurements": "This kind of step is unchecked, as the check had no such case. A check on 9 measured activation energies (of β-hydride elimination from alkyls of B, Al and Ga, and of the decay of SiH4, Si2H6 and GeH4) missed its marks, as only 5 gave a saddle in PBE0. With ωB97M-V added for such saddles, 9 of the same cases give one, and ωB97M-V is off by a mean of 10 kJ/mol (6.3%), and most on Si2H6, whose saddle lies under its products. Its changes between like molecules are 83% off, and too few are clear for a verdict.", "notes": ["The saddle lies below the separate reactants, which first bind to each other.", "In enthalpy the saddle lies below the separate products, so parting those takes more than this barrier."], "from_the_separate_reactants_to_the_saddle_without_tunnelling": {"enthalpy_at_298_K_kJ_per_mol": {"ωB97M-V": -17.1, "PBE0-D3(BJ)": -16.7, "r²SCAN-D4": -22.7, "ωB97M(2)": -13.5}, "agreement": "The 4 values agree on its sign. They span 9 kJ/mol, or 54% of ωB97M-V's.", "its_parts_kJ_per_mol": {"ωB97M-V electronic energy": -11.3, "spin–orbit shift": 0.2, "PBE0-D3(BJ) zero-point energy": 1.4, "heating to 298 K": -7.4}, "PBE0-D3(BJ)_entropy_at_298_K_J_per_mol_K": -194, "ωB97M-V_Gibbs_energy_at_1_bar_kJ_per_mol": {"298 K": 41, "500 K": 80, "700 K": 118}, "D3(BJ)_dispersion's_part_of_PBE0's_value_kJ_per_mol": -21.4}, "saddle_in_PBE0-D3(BJ)": {"imaginary_wavenumber_cm⁻¹": 809, "breaking": [{"bond": "O–H", "length_Å": 1.203, "order": 0.41}, {"bond": "Hf–O", "length_Å": 2.176, "order": 0.46}], "forming": [{"bond": "O–H", "length_Å": 1.199, "order": 0.41}, {"bond": "Hf–O", "length_Å": 2.2, "order": 0.44}], "moving_hydrogen's_intrinsic_charge_e": 0.38, "centre's_intrinsic_charge_e": 1.57, "atoms_Å": "Hf 0.000 0.000 0.000; C 1.264 -3.248 -1.611; C 0.177 -2.359 -2.185; C -1.196 -2.994 -2.066; O 0.188 -1.114 -1.545; H 1.311 -4.201 -2.143; H 1.065 -3.451 -0.556; H 2.236 -2.759 -1.690; H 0.394 -2.182 -3.246; H -1.439 -3.160 -1.013; H -1.230 -3.952 -2.587; H -1.958 -2.341 -2.496; C 2.136 0.094 3.339; C 2.602 -0.270 1.941; C 2.892 -1.755 1.814; O 1.649 0.119 1.000; H 1.922 1.162 3.404; H 2.897 -0.151 4.083; H 1.225 -0.455 3.584; H 3.528 0.283 1.730; H 3.222 -1.994 0.803; H 1.987 -2.331 2.025; H 3.670 -2.065 2.515; C -1.271 -2.841 2.786; C -1.885 -1.592 2.180; C -2.169 -0.534 3.230; O -1.041 -1.083 1.197; H -0.331 -2.595 3.285; H -1.062 -3.578 2.008; H -1.943 -3.292 3.519; H -2.835 -1.872 1.703; H -1.245 -0.251 3.739; H -2.589 0.360 2.766; H -2.875 -0.902 3.978; C -3.740 0.220 -0.409; C -2.904 1.374 -0.919; C -2.703 1.310 -2.422; O -1.654 1.392 -0.254; H -3.868 0.283 0.672; H -3.259 -0.733 -0.642; H -4.727 0.229 -0.876; H -3.415 2.313 -0.670; H -2.096 2.146 -2.771; H -3.663 1.342 -2.941; H -2.192 0.383 -2.696; O 0.452 1.971 -0.865; H -0.731 2.043 -0.656; H 1.044 2.583 -0.430"}}, "rates": {"method": "Transition-state theory for this one path, with no tunnelling or recrossing, for a free precursor molecule in 100 Pa of the co-reactant. It's capped where the step or its reverse would outrun the collisions of hard spheres 5 Å across. Where the two bind by over about 90 kJ/mol, most of the precursor can be held as their complex, and reacts more slowly than this. It's the forward rate alone, in the high-pressure limit, so a small molecule at a reactor's pressure can be far slower, and a surface far faster. The rates aren't checked against measurements, and an error of 10 kJ/mol changes one 8-fold at 300 °C. The methods share their entropies, whose error can be tenfold too, and isn't in the spread.", "200 °C": {"log10_of_the_rate_per_s": {"ωB97M-V": 1.8, "PBE0-D3(BJ)": 1.7, "r²SCAN-D4": 2.4, "ωB97M(2)": 1.4}, "spread_across_methods_in_powers_of_ten": 1.0, "in_ωB97M-V": {"set_by": "the saddle", "ΔH_kJ_per_mol": -17, "log10_of_the_prefactor_of_exp(−ΔH/RT)_per_s": -0.1}}, "300 °C": {"log10_of_the_rate_per_s": {"ωB97M-V": 1.5, "PBE0-D3(BJ)": 1.5, "r²SCAN-D4": 2.0, "ωB97M(2)": 1.2}, "spread_across_methods_in_powers_of_ten": 0.8, "in_ωB97M-V": {"set_by": "the saddle", "ΔH_kJ_per_mol": -17, "log10_of_the_prefactor_of_exp(−ΔH/RT)_per_s": 0.0}}, "400 °C": {"log10_of_the_rate_per_s": {"ωB97M-V": 1.4, "PBE0-D3(BJ)": 1.3, "r²SCAN-D4": 1.8, "ωB97M(2)": 1.1}, "spread_across_methods_in_powers_of_ten": 0.7, "in_ωB97M-V": {"set_by": "the saddle", "ΔH_kJ_per_mol": -16, "log10_of_the_prefactor_of_exp(−ΔH/RT)_per_s": 0.1}}}, "species": [{"species": "Hf(OiPr)4", "name": "tetraisopropoxohafnium", "formula": "C12H28HfO4", "spin": "singlet", "starts_relaxed": {"by the learned potential": 52, "by DFT, until clearly higher": 2}, "in_PBE0-D3(BJ)": {"bonds_to_the_centre": [{"ligand": "OiPr", "count": 4, "distances_Å": {"Hf–O": 1.918}, "bond_order": 0.97, "relaxed_force_constant_N_per_m": 378, "ligand's_intrinsic_charge_e": -0.39}], "angles_degrees": {"O–Hf–O": [109, 110]}, "centre's_charge_e": {"intrinsic": 1.54, "Bader": 2.68}, "dipole_moment_D": 0.28, "highest_filled_level_eV": -7.36, "orbital_gap_eV": 7.09, "zero_point_energy_kJ_per_mol": 1026.5, "entropy_at_298_K_J_per_mol_K": 736, "strongest_harmonic_infrared_bands_[cm⁻¹,km/mol]": [[1052, 486], [1211, 1738], [2994, 204], [3124, 144], [3129, 311]], "atoms_Å": "Hf 0.000 0.000 0.000; C 1.742 -1.282 -3.388; C 1.019 -2.096 -2.332; C 1.944 -3.081 -1.641; O 0.440 -1.246 -1.390; H 2.159 -1.929 -4.163; H 2.560 -0.719 -2.931; H 1.058 -0.574 -3.859; H 0.211 -2.660 -2.819; H 2.763 -2.546 -1.154; H 2.371 -3.786 -2.357; H 1.401 -3.645 -0.882; C 2.559 0.912 2.973; C 2.804 0.910 1.475; C 3.842 -0.120 1.071; O 1.608 0.671 0.799; H 1.803 1.653 3.234; H 3.476 1.146 3.518; H 2.205 -0.070 3.296; H 3.165 1.905 1.180; H 3.988 -0.110 -0.010; H 3.511 -1.120 1.363; H 4.801 0.080 1.552; C -0.866 -1.655 3.584; C -1.784 -1.389 2.406; C -2.887 -0.408 2.755; O -1.044 -0.907 1.327; H -0.399 -0.723 3.913; H -0.077 -2.354 3.302; H -1.420 -2.079 4.423; H -2.245 -2.339 2.101; H -2.455 0.544 3.074; H -3.522 -0.222 1.888; H -3.510 -0.793 3.566; C -3.258 2.224 -0.616; C -1.910 2.354 -1.300; C -2.002 2.097 -2.792; O -0.996 1.474 -0.721; H -3.161 2.399 0.457; H -3.657 1.217 -0.764; H -3.974 2.942 -1.021; H -1.538 3.377 -1.144; H -1.020 2.190 -3.257; H -2.680 2.808 -3.270; H -2.375 1.087 -2.976"}}, {"species": "H2O", "name": "water", "formula": "H2O", "smiles": "O", "spin": "singlet"}, {"species": "Hf(OH)(OiPr)3", "name": "hydroxotriisopropoxohafnium", "formula": "C9H22HfO4", "spin": "singlet", "starts_relaxed": {"by the learned potential": 48, "by DFT, until clearly higher": 2}, "in_PBE0-D3(BJ)": {"bonds_to_the_centre": [{"ligand": "OH", "count": 1, "distances_Å": {"Hf–O": 1.941}, "bond_order": 0.94, "relaxed_force_constant_N_per_m": 269, "ligand's_intrinsic_charge_e": -0.43}, {"ligand": "OiPr", "count": 3, "distances_Å": {"Hf–O": 1.914}, "bond_order": 0.99, "relaxed_force_constant_N_per_m": 371, "ligand's_intrinsic_charge_e": -0.38}], "angles_degrees": {"O–Hf–O": [108, 109, 110, 111]}, "centre's_charge_e": {"intrinsic": 1.57, "Bader": 2.69}, "dipole_moment_D": 1.27, "highest_filled_level_eV": -7.47, "orbital_gap_eV": 7.18, "zero_point_energy_kJ_per_mol": 801.5, "entropy_at_298_K_J_per_mol_K": 664, "strongest_harmonic_infrared_bands_[cm⁻¹,km/mol]": [[1051, 254], [1207, 853], [1258, 220], [3128, 183], [4028, 181]], "atoms_Å": "Hf 0.000 0.000 0.000; O 0.481 1.581 -1.018; H 0.418 2.521 -1.137; C -0.587 -0.910 3.760; C -0.925 0.422 3.116; C -2.417 0.695 3.123; O -0.442 0.455 1.806; H -0.911 -0.933 4.803; H 0.488 -1.088 3.727; H -1.088 -1.721 3.226; H -0.420 1.220 3.677; H -2.944 -0.088 2.572; H -2.805 0.719 4.144; H -2.633 1.653 2.649; C -1.946 -2.553 -2.416; C -2.476 -1.776 -1.225; C -2.873 -2.691 -0.081; O -1.518 -0.859 -0.791; H -2.702 -3.241 -2.800; H -1.659 -1.871 -3.218; H -1.067 -3.131 -2.124; H -3.362 -1.209 -1.543; H -2.008 -3.272 0.249; H -3.658 -3.385 -0.388; H -3.239 -2.107 0.765; C 1.907 -3.462 -0.683; C 2.393 -2.263 0.109; C 2.617 -2.601 1.571; O 1.477 -1.217 -0.003; H 1.741 -3.188 -1.726; H 0.963 -3.827 -0.268; H 2.635 -4.274 -0.649; H 3.345 -1.923 -0.322; H 1.687 -2.955 2.021; H 3.373 -3.382 1.679; H 2.950 -1.719 2.120"}}, {"species": "iPrOH", "name": "isopropanol", "formula": "C3H8O", "smiles": "CC(C)O", "spin": "singlet"}], "run_times": ["search over shapes, conformers and spins, with the learned potential OrbMol-v2, 4 runs (3 to 45 atoms): 13 to 563 s each on 4 vCPUs (AMD EPYC).", "PBE0-D3(BJ) relaxations and vibrations, in the DFT code (45 atoms): 393 s on 32 vCPUs (AMD EPYC).", "single points in four functionals, with PBE0's charges and bond orders, in the DFT code, 2 runs (45 to 48 atoms): 132 to 206 s each on 32 vCPUs (AMD EPYC).", "PBE0-D3(BJ) relaxations and vibrations, in the DFT code, 2 runs (3 to 12 atoms): 7 to 21 s each on 4 vCPUs (AMD EPYC).", "single points in four functionals, with PBE0's charges and bond orders, in the DFT code, 2 runs (3 to 12 atoms): 13 to 40 s each on 4 vCPUs (AMD EPYC).", "PBE0-D3(BJ) relaxations and vibrations, in the DFT code (36 atoms): 629 s on 16 vCPUs (AMD EPYC).", "single points in four functionals, with PBE0's charges and bond orders, in the DFT code (36 atoms): 176 s on 16 vCPUs (AMD EPYC).", "PBE0 single points without and with spin–orbit coupling, in the DFT code, 3 runs (36 to 48 atoms): 14 to 25 s each on 16 vCPUs (AMD EPYC).", "PBE0 single points without and with spin–orbit coupling, in the DFT code, 2 runs (3 to 12 atoms): 3 to 5 s each on 4 vCPUs (AMD EPYC).", "search for the saddle point, with the learned potential OrbMol-v2 (48 atoms): 3,447 s on 4 vCPUs (AMD EPYC).", "PBE0-D3(BJ) saddle search and vibrations, in the DFT code (48 atoms): 337 s on 32 vCPUs (AMD EPYC)."]}